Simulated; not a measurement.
{"material": "amorphous SiO₂/largely crystalline HfO₂ with an oxide layer of 50% Ga and 50% Sr", "family": "dipole layers between amorphous silica and largely crystalline hafnia", "design": {"dopant": "Sr", "codopant": "Ga", "share": 50}, "added_cations_1e14_per_cm2": {"Ga": 3.63, "Sr": 3.63}, "method": "Learned potentials made this structure. NEP89 quenched the two films, and PET-MAD relaxed them, and then, with every mass set to 25 u, melted the middle of the stack at 5000 K, held it at 3200 K for 4.5 ps, cooled it to 1400 K in 9 ps and then to 100 K, and relaxed it. r²SCAN at 500 eV (PAW, Γ point, dipole correction) then relaxed it for up to 12 steps, towards 0.12 eV/Å. Atoms tagged 0 stayed where the potentials put them, and those tagged 2 moved as one body. The undoped stacks' and crystalline oxides' values were calculated beforehand in the DFT code, with the same PAW files. A threshold shift is the vacuum step of a blank, which is the same stack with a layer of HfO₂, less this stack's.", "check_against_measurements": "This method missed its check: for six elements, differences between mean shifts were 0.32 V off, where 0.25 was allowed and predicting no change gives 0.44. That supports a large change's direction, and not its size. The other quantities are unchecked. No measured shift was compared for Ga. Measured with Sr alone, in other stacks: the most negative of five caps of unknown dose (Kirsch et al., Applied Physics Letters, 2008), whose shifts were 0.25 to 0.6 V in size (Sivasubramani et al., VLSI Symposium 2007).", "limits": "There is no silicon channel, gate metal or fixed charge, and the layer was put at the interface by hand. The potentials have no explicit long-range electrostatics. PET-MAD's energies favour large dipoles more than r²SCAN's do, so it probably exaggerates differences between layers. The slab's free faces can set its gap. The melt's height is fixed by an assumed volume for each oxide, which the added thickness mostly repeats.", "note": "This is one small glass. Its step scatters from glass to glass by 0.6 to 1.2 V, depending on the layer, so only the mean of many is a prediction. A state's shares are as the DFT code divides it among the atoms, and another division would give other shares.", "zero_of_the_shifts": "The blank only adds HfO₂ to HfO₂, which should shift nothing, yet its vacuum step lies 0.26 ± 0.05 V from that of the stack with no layer, for an unknown cause. So the zero of these shifts is unsure by about that much, and those from the blank were mostly more negative than the measured ones.", "threshold_shift_of_all_cells_V": {"mean": -0.615, "standard_error": 0.08, "cells": 128, "mean_from_the_stack_with_no_layer": -0.35}, "r2SCAN": {"vacuum_step_hafnia_less_silica_eV": -1.544, "slab_gap_eV": 3.798, "highest_filled_state_shares": {"Si": 0.05, "O": 0.94, "Hf": 0.0, "Sr": 0.01, "Ga": 0.0}, "lowest_empty_state_shares": {"Si": 0.01, "O": 0.46, "Hf": 0.46, "Sr": 0.03, "Ga": 0.03}, "threshold_shift_V": 0.036, "largest_force_left_eV_per_angstrom": 0.358, "dopants": {"Ga": {"effective_coordination_number": 4.08, "oxygen_bond_angstrom": 1.883, "share_of_its_oxygens_on_Si": 0.31, "share_of_its_oxygens_on_Hf": 0.77}, "Sr": {"effective_coordination_number": 5.36, "oxygen_bond_angstrom": 2.551, "share_of_its_oxygens_on_Si": 0.5, "share_of_its_oxygens_on_Hf": 0.64}}, "Si_O_Si_bridges": 41, "oxygens_on_one_Si": 14, "O_O_bonds": 0}, "structure_from_the_learned_potentials": {"cell_angstrom": [10.5, 10.5, 29.0], "elements": "Si O O O O O O Si O Si O O Si O Si Si O O O O O O O Si O Si Si Si O Si O O Si O Si O O O Si Si O O O O O O Si Si O O O O O O Si Si O O O O O Si Si O O O O Si O Si O Si O Hf Hf O Hf Hf Hf O O Hf Hf O O Hf Hf O Hf O O O O O O O Hf O Hf Hf O O O Hf O O O O O O Hf O O Hf O O O Hf O O O Hf O O O Hf O Hf O O O O O O O Hf Hf O Hf Hf O O O O Sr Ga O Sr O Sr O O Ga Ga O O O Ga O Sr O O", "tags": "000101010101000101100110101010011100000101101001111000110010110010111110122221212221221211212122211112212211221111111222222112211121212112212111111111111111111111", "positions_angstrom": [[4.192, 7.309, 6.413], [10.113, 2.678, 7.089], [5.676, 0.878, 5.291], [3.929, 4.764, 12.422], [7.445, 2.252, 6.796], [8.968, 5.117, 12.554], [2.158, 2.069, 6.567], [4.684, 8.768, 12.108], [2.629, 6.923, 6.185], [0.607, 2.901, 11.887], [1.363, 6.406, 8.513], [2.23, 5.43, 10.701], [7.486, 5.762, 8.747], [6.693, 7.176, 8.634], [5.198, 10.013, 6.11], [8.264, 0.332, 9.914], [8.448, 8.192, 6.546], [7.888, 5.134, 10.188], [1.708, 8.036, 10.636], [10.499, 6.681, 6.146], [5.989, 3.708, 5.423], [3.791, 3.359, 10.207], [10.267, 6.301, 10.62], [3.377, 1.341, 7.363], [7.109, 5.705, 14.26], [1.363, 6.176, 6.886], [9.279, 0.652, 12.698], [5.959, 2.256, 6.173], [5.946, 9.727, 12.591], [1.162, 3.162, 7.249], [6.44, 9.789, 7.131], [10.142, 3.675, 10.857], [1.293, 6.642, 10.089], [9.323, 0.13, 11.142], [8.837, 1.728, 7.394], [5.156, 6.067, 6.053], [8.263, 9.516, 8.949], [6.666, 4.734, 7.793], [5.213, 7.354, 9.251], [1.033, 8.081, 19.02], [4.788, 8.552, 5.507], [5.29, 1.816, 12.516], [4.788, 5.867, 9.951], [4.737, 2.256, 7.273], [6.818, 0.645, 10.571], [1.644, 3.34, 8.805], [6.424, 5.077, 6.199], [6.386, 0.726, 12.143], [7.752, 1.137, 12.989], [1.958, 6.14, 13.942], [1.522, 3.726, 12.933], [8.926, 6.031, 8.064], [8.643, 1.626, 9.001], [3.774, 10.405, 6.779], [2.656, 4.746, 13.505], [9.311, 5.077, 10.99], [4.245, 7.67, 8.01], [7.83, 5.786, 5.698], [5.02, 8.381, 10.511], [1.404, 4.589, 6.562], [9.884, 10.066, 13.705], [8.647, 6.03, 13.832], [8.938, 6.659, 6.553], [8.978, 0.225, 6.781], [10.281, 1.92, 12.849], [2.813, 1.052, 8.86], [7.727, 10.229, 15.685], [2.546, 2.405, 9.756], [1.715, 1.975, 11.097], [3.752, 4.909, 10.766], [4.742, 7.416, 13.017], [8.029, 9.513, 7.339], [4.056, 6.573, 18.694], [9.612, 1.455, 23.282], [4.364, 9.289, 22.181], [0.866, 7.85, 23.706], [6.113, 1.454, 23.283], [7.602, 5.487, 16.268], [9.612, 6.705, 23.281], [0.942, 1.387, 19.631], [2.614, 8.172, 21.889], [7.862, 9.292, 22.185], [2.614, 6.701, 23.278], [1.772, 5.408, 16.983], [0.86, 5.409, 23.648], [0.863, 4.038, 22.18], [9.645, 5.564, 19.568], [7.858, 5.411, 23.655], [2.511, 0.226, 19.426], [0.746, 9.353, 20.043], [7.864, 2.604, 23.709], [5.067, 10.273, 17.67], [6.114, 2.924, 21.893], [2.564, 1.089, 17.539], [7.864, 7.853, 23.709], [4.362, 7.85, 23.707], [7.862, 4.041, 22.183], [9.165, 4.784, 17.797], [8.187, 8.314, 18.408], [5.803, 0.143, 19.592], [7.764, 9.848, 19.919], [2.613, 2.922, 21.888], [4.361, 2.6, 23.707], [4.254, 8.306, 17.618], [7.858, 0.162, 23.657], [9.601, 0.202, 21.698], [3.264, 7.309, 16.007], [7.984, 6.83, 19.793], [0.866, 2.6, 23.706], [2.609, 0.197, 21.696], [2.729, 5.192, 19.465], [8.025, 4.2, 20.095], [4.253, 9.395, 20.031], [4.328, 1.943, 17.552], [7.316, 3.497, 16.26], [0.454, 8.196, 15.487], [6.284, 1.842, 18.499], [0.864, 9.288, 22.181], [9.612, 8.176, 21.893], [6.108, 0.201, 21.697], [0.86, 0.159, 23.65], [4.363, 4.039, 22.18], [2.61, 5.447, 21.696], [4.482, 4.549, 20.156], [6.102, 8.009, 18.574], [6.113, 6.702, 23.282], [6.107, 5.45, 21.695], [5.946, 6.108, 19.621], [9.15, 2.022, 18.47], [10.124, 7.408, 18.499], [4.364, 0.159, 23.653], [4.127, 1.427, 19.603], [6.114, 8.175, 21.894], [5.299, 8.674, 15.793], [9.601, 5.451, 21.696], [7.652, 3.288, 18.271], [9.68, 0.46, 19.513], [9.613, 2.926, 21.893], [2.613, 1.452, 23.28], [9.086, 8.836, 15.191], [4.363, 5.408, 23.652], [1.522, 6.786, 19.805], [3.51, 3.78, 17.787], [0.856, 4.29, 19.858], [0.76, 3.012, 17.645], [5.979, 10.399, 15.892], [6.517, 5.119, 18.088], [5.935, 3.499, 14.169], [9.497, 9.794, 17.947], [1.162, 8.387, 12.811], [8.838, 7.62, 13.608], [3.346, 9.6, 12.49], [3.574, 5.065, 16.408], [4.804, 7.207, 14.791], [5.242, 5.677, 15.808], [3.309, 3.985, 14.806], [4.94, 1.426, 15.602], [1.439, 6.726, 15.722], [8.054, 7.551, 16.557], [3.236, 1.264, 13.454], [2.251, 8.827, 18.187], [9.408, 5.543, 15.178]]}, "structure_after_r2SCAN": {"cell_angstrom": [10.5, 10.5, 29.0], "elements": "Si O O O O O O Si O Si O O Si O Si Si O O O O O O O Si O Si Si Si O Si O O Si O Si O O O Si Si O O O O O O Si Si O O O O O O Si Si O O O O O Si Si O O O O Si O Si O Si O Hf Hf O Hf Hf Hf O O Hf Hf O O Hf Hf O Hf O O O O O O O Hf O Hf Hf O O O Hf O O O O O O Hf O O Hf O O O Hf O O O Hf O O O Hf O Hf O O O O O O O Hf Hf O Hf Hf O O O O Sr Ga O Sr O Sr O O Ga Ga O O O Ga O Sr O O", "tags": "000101010101000101100110101010011100000101101001111000110010110010111110122221212221221211212122211112212211221111111222222112211121212112212111111111111111111111", "positions_angstrom": [[4.192, 7.309, 6.413], [10.113, 2.678, 7.089], [5.676, 0.878, 5.291], [3.907, 4.79, 12.392], [7.445, 2.252, 6.796], [9.246, 5.188, 12.507], [2.158, 2.069, 6.567], [4.662, 8.782, 12.051], [2.629, 6.923, 6.185], [0.563, 2.934, 11.796], [1.363, 6.406, 8.513], [2.21, 5.465, 10.695], [7.486, 5.762, 8.747], [6.693, 7.176, 8.634], [5.198, 10.013, 6.11], [8.256, 0.33, 9.908], [8.448, 8.192, 6.546], [7.902, 5.175, 10.208], [1.763, 8.085, 10.626], [10.499, 6.681, 6.146], [5.989, 3.708, 5.423], [3.759, 3.371, 10.207], [10.262, 6.414, 10.522], [3.377, 1.341, 7.363], [7.37, 5.696, 14.109], [1.363, 6.176, 6.886], [9.228, 0.711, 12.687], [5.959, 2.256, 6.173], [5.922, 9.735, 12.561], [1.162, 3.162, 7.249], [6.44, 9.789, 7.131], [10.184, 3.743, 10.715], [1.315, 6.706, 10.073], [9.286, 0.114, 11.16], [8.837, 1.728, 7.394], [5.156, 6.067, 6.053], [8.263, 9.516, 8.949], [6.666, 4.734, 7.793], [5.213, 7.354, 9.251], [0.949, 8.046, 18.757], [4.788, 8.552, 5.507], [5.239, 1.827, 12.405], [4.782, 5.872, 9.942], [4.737, 2.256, 7.273], [6.799, 0.643, 10.53], [1.644, 3.34, 8.805], [6.424, 5.077, 6.199], [6.344, 0.73, 12.089], [7.688, 1.155, 12.961], [1.832, 6.119, 13.848], [1.522, 3.689, 12.855], [8.926, 6.031, 8.064], [8.643, 1.626, 9.001], [3.774, 10.405, 6.779], [2.598, 4.764, 13.426], [9.38, 5.148, 10.916], [4.245, 7.67, 8.01], [7.83, 5.786, 5.698], [5.019, 8.422, 10.462], [1.404, 4.589, 6.562], [9.914, 10.222, 13.751], [8.892, 6.116, 13.76], [8.938, 6.659, 6.553], [8.978, 0.225, 6.781], [10.139, 2.049, 12.755], [2.813, 1.052, 8.86], [7.62, 10.191, 15.566], [2.533, 2.398, 9.75], [1.652, 1.949, 11.05], [3.725, 4.93, 10.742], [4.731, 7.388, 12.885], [8.029, 9.513, 7.339], [3.969, 6.578, 18.548], [9.541, 1.426, 23.022], [4.293, 9.259, 21.921], [0.794, 7.82, 23.445], [6.042, 1.424, 23.022], [7.539, 5.492, 16.118], [9.541, 6.675, 23.021], [0.855, 1.332, 19.366], [2.543, 8.142, 21.628], [7.791, 9.262, 21.924], [2.542, 6.672, 23.018], [1.631, 5.366, 16.954], [0.788, 5.379, 23.387], [0.792, 4.008, 21.919], [9.607, 5.558, 19.336], [7.787, 5.382, 23.394], [2.448, 0.213, 19.17], [0.65, 9.315, 19.778], [7.793, 2.574, 23.448], [4.99, 10.277, 17.463], [6.042, 2.894, 21.633], [2.497, 1.121, 17.293], [7.793, 7.823, 23.448], [4.291, 7.82, 23.447], [7.79, 4.012, 21.922], [9.095, 4.781, 17.58], [8.067, 8.268, 18.198], [5.723, 0.189, 19.352], [7.7, 9.833, 19.64], [2.542, 2.892, 21.627], [4.29, 2.571, 23.446], [4.169, 8.289, 17.426], [7.787, 0.132, 23.397], [9.53, 0.172, 21.437], [3.329, 7.048, 15.923], [7.894, 6.779, 19.554], [0.794, 2.57, 23.446], [2.537, 0.168, 21.436], [2.629, 5.168, 19.203], [7.969, 4.152, 19.843], [4.199, 9.387, 19.769], [4.258, 1.982, 17.325], [7.378, 3.488, 16.015], [0.549, 8.209, 15.508], [6.198, 1.867, 18.271], [0.792, 9.258, 21.92], [9.54, 8.146, 21.633], [6.037, 0.171, 21.436], [0.788, 0.129, 23.389], [4.292, 4.009, 21.92], [2.538, 5.418, 21.435], [4.398, 4.508, 19.904], [6.027, 7.933, 18.282], [6.042, 6.672, 23.021], [6.036, 5.421, 21.435], [5.85, 6.044, 19.384], [9.088, 1.951, 18.201], [10.02, 7.392, 18.276], [4.292, 0.129, 23.392], [4.039, 1.431, 19.369], [6.043, 8.145, 21.633], [5.069, 8.753, 15.55], [9.529, 5.422, 21.436], [7.621, 3.244, 18.024], [9.614, 0.381, 19.216], [9.541, 2.896, 21.633], [2.542, 1.422, 23.019], [9.2, 8.973, 15.253], [4.291, 5.378, 23.391], [1.395, 6.754, 19.577], [3.513, 3.832, 17.562], [0.771, 4.242, 19.639], [0.684, 2.982, 17.401], [5.879, 10.408, 15.689], [6.424, 5.046, 17.856], [5.965, 3.576, 13.957], [9.426, 9.734, 17.592], [1.169, 8.426, 12.816], [9.084, 7.706, 13.617], [3.342, 9.616, 12.47], [3.534, 5.173, 16.239], [4.792, 7.172, 14.652], [5.367, 5.624, 15.557], [3.249, 4.027, 14.732], [4.901, 1.476, 15.409], [0.935, 6.422, 15.59], [8.057, 7.518, 16.343], [3.208, 1.294, 13.386], [2.183, 8.807, 17.963], [9.713, 5.6, 15.084]]}, "run_times": ["melt and quench of 2 cells with the learned potential PET-MAD, 64 runs (162 atoms): 2,303 to 5,479 s each on 4 vCPUs (AMD EPYC, Intel Xeon).", "r²SCAN relaxation, 128 runs (162 atoms): 106 to 926 s each on 16 vCPUs (AMD EPYC, Intel Xeon).", "HSE06 single point, 4 runs (162 atoms): 407 to 569 s each on 16 vCPUs (AMD EPYC)."]}